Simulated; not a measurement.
{"formula": "Cu2ZnSnTe2Se2", "space_group": "C2", "property": "surface energy and work function", "of": {"face": "(1 0 0)", "termination": "half a plane of Cu, with TeSe at 1.34 Å beneath it as cut"}, "method": {"name": "r²SCAN+rVV10 on a slab", "program": "dft", "known_error": "In our r²SCAN tests, work functions were 0.2 eV too low on average and up to 0.7 (37 faces of 16 crystals), and five elements' mean surface energies within 21% of measurement; compounds' are untested."}, "notes": ["The surface stress is rough: in our test on one face of a metal, it went from 0.8 to 1.9 N/m with the mesh and the thickness.", "The cut leaves half of one plane on each side, and a face that ends in a whole plane can have very different values.", "The cut breaks 5.8 Cu–Se (2.40 Å) and 5.8 Cu–Te (2.55 Å) bonds per nm², for the two new faces together.", "The slab is bare and stoichiometric. A learned potential (PET-OMat) chose its cut and starting positions, from which r²SCAN+rVV10 relaxed it. A reconstruction may have been missed, and no other thickness was tried.", "The values leave out spin–orbit coupling.", "The remaining notes are on the crystal's structure and ground state.", "r²SCAN+rVV10 puts Cu's and Ag's filled d levels too high, so such a compound's gap is typically 0.6 to 1.1 eV too narrow, and can close."], "caution": "Some of these results are doubtful; see the notes after them.", "values": {"surface_energy_J_per_m2": 0.45, "work_function_eV": null, "tensile_surface_stress_averaged_over_directions_N_per_m": 0.2, "outer_atoms_move_out_from_slab_middle_A": {"Cu": -1.2}}, "structure": {"cell": {"a": 13.128, "b": 5.882, "c": 5.869, "beta": 116.36}, "sites": [["Cu", "4c", 0.25, 0, 0.2766], ["Zn", "2a", 0, 0.5186, 0], ["Sn", "2b", 0, 0.9775, 0.5], ["Te", "4c", 0.1383, 0.2591, 0.8968], ["Se", "4c", 0.1333, 0.7389, 0.3715]], "relaxed_in": "r²SCAN+rVV10", "starting_structure": "a calculated one from the Open Quantum Materials Database", "slab": {"atoms": 24, "thickness_A": 17.6, "surface_cell": {"a": 5.87, "b": 5.88, "gamma": 90.0}}}, "ground_state": {"method": "r²SCAN+rVV10", "program": "dft", "energy_above_hull_meV_per_atom": 36, "magnetic_order": "none"}, "notes_on_the_results": {"notes": ["The crystal has next to no gap, but the slab has one of 0.41 eV, and its Fermi level is taken at the middle of that. So its levels are unreliable, and aren't given as values.", "Relaxing moves Cu atoms by up to 1.2 Å, so the values are of a face that has rearranged, and may no longer end as it was cut."]}, "run_times": {"this_property": ["The learned potential PET-OMat, first guess at the structure, which DFT may not use (8 atoms): 7 s on 4 vCPUs (AMD EPYC).", "The learned potential PET-OMat, screening and relaxations of candidate slabs, 3 runs (at most 112 atoms): from 66 s (1 face) to 6.3 min (15 faces) on 16 vCPUs (AMD EPYC), summing to 8.7 min.", "r²SCAN+rVV10 relaxation in a fixed cell, 7 runs (cell with vacuum): from 47 s (24 atoms, 49 k-points, 4 steps) to 7.3 min (48 atoms, 24 k-points, 13 steps) on 16 vCPUs (AMD EPYC), summing to 25 min.", "r²SCAN+rVV10 single point, 13 runs: from 44 s (8 atoms, 1,040 k-points) to 2.5 min (48 atoms, 40 k-points, cell with vacuum) on 16 vCPUs (AMD EPYC), summing to 20 min.", "r²SCAN+rVV10 single point with band energies, 5 runs (cell with vacuum): from 86 s (24 atoms, 100 k-points, bands at 28 k-points) to 3.7 min (48 atoms, 50 k-points, bands at 18 k-points) on 16 vCPUs (AMD EPYC), summing to 14 min.", "Together these used 18 vCPU-hours.", "These runs were for 7 cuts of its faces together."]}}